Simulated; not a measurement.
{"formula": "In7AlAs8", "space_group": "F-43m", "property": "Seebeck coefficient against doping and temperature", "of": {"carriers": "holes"}, "method": {"name": "Boltzmann equation at a constant relaxation time, on r²SCAN's bands with spin–orbit coupling and without rVV10", "program": "The DFT code and BoltzTraP2 26.3.1", "known_error": "In our tests on 18 doped crystals with gaps under 1 eV in r²SCAN, it missed 76 measured coefficients by 24 μV/K in the median, and nine in ten by under 100."}, "notes": ["BoltzTraP2 interpolated the bands from 55 k-points that symmetry leaves distinct, and misses further points near the edges by about 3 meV.", "The undoped values hang on the gap, and the coefficient above all on the assumption that electrons and holes have the same relaxation time. At 300 K they hold only for a perfect crystal, since a real one's defects can outnumber so few carriers.", "Each mass is that of one parabolic band with as many holes and the same conductivity or Seebeck coefficient. Those are of the holes alone, and count the undoped crystal's own among them.", "While one sign of carrier conducts, the coefficient depends on how the relaxation time changes with energy, and not on its length. The second set of values has scattering in proportion to the density of states, which in doped crystals missed measurements by more, nearly always falling short, and sometimes had the wrong sign.", "Doping only moves the Fermi level in the static crystal's bands, which is crude at 10²¹ per cm³. Phonon drag and polarons are left out, and whether the crystal can be so doped or so heated isn't calculated."], "caution": "Some of these results are doubtful; see the notes after them.", "values": {"net_doping_per_cm3": [1e+18, 1e+19, 1e+20, 1e+21], "seebeck_coefficient_microvolt_per_K": {"300 K": [467, 273, 113, 43], "600 K": [220, 373, 198, 79], "900 K": [-98, 316, 256, 106]}, "seebeck_coefficient_with_scattering_by_density_of_states_microvolt_per_K": {"300 K": [386, 217, 66, 12], "600 K": [-326, -49, 123, 36], "900 K": [-161, -258, 52, 58]}, "conductivity_over_relaxation_time_1e18_per_ohm_m_s": {"300 K": [0.053, 0.53, 5.0, 44], "600 K": [0.081, 0.5, 4.8, 43], "900 K": [0.49, 0.57, 4.6, 41]}, "undoped_seebeck_coefficient_microvolt_per_K": {"300 K": -445, "600 K": -214, "900 K": -143}, "undoped_seebeck_coefficient_with_scattering_by_density_of_states_microvolt_per_K": {"300 K": -480, "600 K": -214, "900 K": -136}, "undoped_conductivity_over_relaxation_time_1e18_per_ohm_m_s": {"300 K": 0.0024, "600 K": 0.14, "900 K": 0.61}, "undoped_carriers_of_each_sign_per_cm3": {"300 K": 2900000000000000.0, "600 K": 2.1e+17, "900 K": 1.2e+18}, "fermi_level_below_the_valence_band_top_eV": {"300 K": [-0.07, -0.01, 0.09, 0.33], "600 K": [-0.21, -0.09, 0.06, 0.31], "900 K": [-0.32, -0.19, 0.0, 0.3]}, "conductivity_mass_in_electron_masses": {"300 K": [0.53, 0.54, 0.56, 0.64], "600 K": [0.57, 0.57, 0.58, 0.66], "900 K": [0.6, 0.6, 0.61, 0.69]}, "seebeck_mass_in_electron_masses": {"300 K": [0.82, 0.82, 0.9, 1.4], "600 K": [0.94, 0.95, 1.0, 1.4], "900 K": [1.1, 1.1, 1.1, 1.3]}, "highest_power_factor_over_relaxation_time_1e10_W_per_m_K2_s": {"300 K": 8.1, "600 K": 27, "900 K": 47}, "doping_at_that_power_factor_per_cm3": {"300 K": 1e+21, "600 K": 8e+20, "900 K": 7e+20}, "seebeck_coefficient_at_that_power_factor_microvolt_per_K": {"300 K": 43, "600 K": 90, "900 K": 128}, "with_a_coefficient_of_at_least_100_microvolt_per_K": {"highest_power_factor_over_relaxation_time_1e10_W_per_m_K2_s": {"300 K": 6.5, "600 K": 27}, "doping_at_that_power_factor_per_cm3": {"300 K": 1e+20, "600 K": 6e+20}, "seebeck_coefficient_at_that_power_factor_microvolt_per_K": {"300 K": 102, "600 K": 101}}, "gap_of_these_bands_eV": 0.33}, "structure": {"cell": {"a": 12.055}, "sites": [["In", "4a", 0, 0, 0], ["In", "24g", 0.0007, 0.25, 0.25], ["Al", "4b", 0.5, 0.5, 0.5], ["As", "16e", 0.3804, 0.3804, 0.3804], ["As", "16e", 0.875, 0.875, 0.875]], "relaxed_in": "r²SCAN+rVV10", "starting_structure": "an ordered model of a disordered alloy, made by putting other elements into a structure from the Materials Project or the Crystallography Open Database and relaxing it with the learned potential PET-OMat"}, "ground_state": {"method": "r²SCAN+rVV10", "program": "dft", "energy_above_hull_meV_per_atom": 8, "magnetic_order": "none"}, "notes_on_the_results": {"notes": ["The undoped crystal's own electrons and holes change the coefficient by 10 μV/K or more up to 10¹⁸ per cm³ at 600 K and up to 10¹⁹ at 900 K, and the second set's often at heavier doping and lower temperature too. Those values, of which some even have their sign reversed, hang on the gap, and on giving electrons and holes the same relaxation time. r²SCAN usually makes a gap too narrow. HSE06 gives these bands a gap of 0.63 eV.", "The bands have a gap of 0.33 eV, against a gap of 0.43 eV without spin–orbit coupling.", "Within 0.3 eV of their top, the valence bands have maxima at Γ (one valley, shared by 2 bands).", "The highest power factor is sought among the dopings of 10¹⁷ to 10²¹ per cm³ that give the coefficient the carriers' own sign, and leave the Fermi level within 0.5 eV of the gap. At 300 K it is still rising at one of those limits. At 300 and 600 K its coefficient is under 100 μV/K in size, so the carriers' own conduction of heat would leave a poor thermoelectric.", "The remaining notes are on the crystal's structure and ground state.", "In r²SCAN+rVV10, a gap as narrow as this crystal's is often half the real one, or less."]}, "run_times": {"this_property": ["r²SCAN single point, 2 runs (16 atoms): 6 s (3×3×3 k-mesh) and 12 s (5×5×5 k-mesh) on 4 vCPUs (AMD EPYC).", "r²SCAN single point with band energies (16 atoms, 4×4×4 k-mesh, bands at 32 k-points): 15 s on 16 vCPUs (AMD EPYC).", "r²SCAN single point with band energies (16 atoms, 4×4×4 k-mesh, bands at 2 k-points): 10 s on 4 vCPUs (AMD EPYC).", "r²SCAN+SOC single point with band energies, 4 runs (16 atoms, 4×4×4 k-mesh): from 21 s (bands at 7 k-points) to 48 s (bands at 32 k-points) on 16 vCPUs (AMD EPYC), summing to 2.0 min.", "BoltzTraP2, band interpolation and Boltzmann transport (16 atoms, 26 bands, 55 irreducible k-points): 8 s on 4 vCPUs (AMD EPYC).", "BoltzTraP2, band interpolation and search for valleys (16 atoms, 26 bands, 55 irreducible k-points): 5 s on 4 vCPUs (AMD EPYC).", "Together these used 40 vCPU-minutes."]}}